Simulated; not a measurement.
{"formula": "Rb2NiMnCl6", "space_group": "R-3m", "property": "electric field gradients and quadrupole couplings", "method": {"name": "r²SCAN+U+rVV10 (U = 2.4 eV on Ni and 1.7 eV on Mn)", "program": "our DFT code", "known_error": "In our tests on 74 crystals, none a known magnet or with a U, 83 quadrupole couplings lay typically 10% from the measured ones, but small ones can be far off, and in four salts with nearly degenerate d orbitals Fe's Mössbauer splittings were mostly 1.6 to 3 times too large."}, "notes": ["The gradients are for atoms at rest. Vzz is the tensor's principal value of largest size. A coupling is the size of eQVzz/h, for the isotope's tabulated quadrupole moment Q (Stone, IAEA, INDC(NDS)-0833, 2021). A site's number counts its element's sites in the structure's order.", "The gradients are those of the magnetic state, whose order, uneven filling of the orbitals or slight distortion can give a site a gradient or an asymmetry that the structure's symmetry forbids. Where it makes a site's atoms differ, the largest is given. An NQR line leaves out the hyperfine field of that order, which would split it.", "The remaining notes are on the crystal's structure and ground state.", "In our tests on five chlorides and bromides, the gap in r²SCAN with a U was up to 1.5 eV too narrow.", "r²SCAN+U+rVV10 can choose the wrong magnetic order, or give one to a crystal that really has none."], "caution": "Some of these results are doubtful; see the notes after them.", "structure": {"cell": {"a": 6.982, "c": 34.898}, "sites": [["Rb", "6c", 0, 0, 0.1257], ["Rb", "6c", 0, 0, 0.2912], ["Ni", "3a", 0, 0, 0], ["Ni", "3b", 0, 0, 0.5], ["Mn", "6c", 0, 0, 0.4129], ["Cl", "18h", 0.161, 0.839, 0.4589], ["Cl", "18h", 0.1624, 0.8376, 0.04]], "relaxed_in": "r²SCAN+U+rVV10 (U = 2.4 eV on Ni and 1.7 eV on Mn)", "starting_structure": "a calculated one from the Alexandria database"}, "values": {"sites": {"Rb1": {"Vzz_1e21_V_per_m2": 0.87, "asymmetry": 0.0, "isotope": "87Rb", "quadrupole_coupling_size_MHz": 2.82, "highest_NQR_line_MHz": 1.41}, "Rb2": {"Vzz_1e21_V_per_m2": 0.91, "asymmetry": 0.0, "isotope": "87Rb", "quadrupole_coupling_size_MHz": 2.94, "highest_NQR_line_MHz": 1.47}, "Ni1": {"Vzz_1e21_V_per_m2": -0.011, "asymmetry": 0.0, "isotope": "61Ni", "quadrupole_coupling_size_MHz": 0.041, "highest_NQR_line_MHz": 0.021}, "Ni2": {"Vzz_1e21_V_per_m2": 0.21, "asymmetry": 0.0, "isotope": "61Ni", "quadrupole_coupling_size_MHz": 0.826, "highest_NQR_line_MHz": 0.413}, "Mn": {"Vzz_1e21_V_per_m2": -0.32, "asymmetry": 0.0, "isotope": "55Mn", "quadrupole_coupling_size_MHz": 2.55, "highest_NQR_line_MHz": 0.765}, "Cl1": {"Vzz_1e21_V_per_m2": -7.0, "asymmetry": 0.68, "Vzz_axis": "at right angles to c", "isotope": "35Cl", "quadrupole_coupling_size_MHz": 13.8, "highest_NQR_line_MHz": 7.43}, "Cl2": {"Vzz_1e21_V_per_m2": 12.4, "asymmetry": 0.02, "Vzz_axis": "along its bonds to Mn and Ni", "isotope": "35Cl", "quadrupole_coupling_size_MHz": 24.5, "highest_NQR_line_MHz": 12.2}}}, "ground_state": {"method": "r²SCAN+U+rVV10", "program": "our DFT code", "energy_above_hull_meV_per_atom": 7, "magnetic_order": "ferrimagnetic"}, "notes_on_the_results": {"notes": ["By Löwdin's projections, Cl1's p orbital along the axis of Vzz holds 1.96 electrons, and the two across it 1.85 each on average; Cl2's p orbital along the axis of Vzz holds 1.78 electrons, and the two across it 1.95 each on average. These counts move charge from anions to cations, so they compare only between sites with like neighbours, and to about 0.03 electron. In our tests an imbalance of under 0.2 electron followed the gradient poorly.", "The gradient at Ni1 and Ni2 is less sure than the known error says. In our repeats of gradients over 0.3 × 10²¹ V/m² that passed our other checks, our DFT code's and VASP's sizes differed by over a quarter at 17 of 48 sites of Ni and 12 of 44 of Ir, against 4% of all others."]}, "run_times": {"this_property": ["Our DFT code, r²SCAN+U+rVV10 single point with electric field gradients (20 atoms, 98 k-points, spin-polarised): 55 s on 16 vCPUs (Intel Xeon).", "Our DFT code, r²SCAN+U+rVV10 single point (20 atoms, 98 k-points, spin-polarised): 20 s on 16 vCPUs (AMD EPYC).", "Together these used 20 vCPU-minutes."]}}